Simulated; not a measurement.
{"formula": "Zr3Pt4Sb4", "space_group": "I-42m", "property": "Seebeck coefficient against doping and temperature", "of": {"carriers": "holes"}, "method": {"name": "Boltzmann equation at a constant relaxation time, on HSE06's bands with spin–orbit coupling, as our own script fitted them to its levels and r²SCAN's", "program": "The DFT code and BoltzTraP2 26.3.1", "known_error": "In our only tests with gaps over 1 eV in r²SCAN, on three oxides and TiCoSb, whose gaps reach 2.2 eV, it fell short of all 14 measured coefficients, typically by a third."}, "notes": ["In an intermetallic compound of a transition metal, HSE06 can make the gap far too wide.", "Each mass is that of one parabolic band with as many holes and the same conductivity or Seebeck coefficient.", "The values without an axis are for grains of all orientations side by side.", "While one sign of carrier conducts, the coefficient depends on how the relaxation time changes with energy, and not on its length. The second set of values has scattering in proportion to the density of states, which in doped crystals missed measurements by more, nearly always falling short, and sometimes had the wrong sign.", "The highest power factor is sought among the dopings of 10¹⁷ to 10²¹ per cm³ that give the coefficient the carriers' own sign, and leave the Fermi level within 0.5 eV of the gap.", "Doping only moves the Fermi level in the static crystal's bands, which is crude at 10²¹ per cm³. Phonon drag and polarons are left out, and whether the crystal can be so doped or so heated isn't calculated.", "The remaining notes are on the crystal's structure and ground state.", "The gap in r²SCAN is typically 20 to 30% too narrow, by our tests.", "With spin–orbit coupling a gap in r²SCAN is usually too narrow, so it needn't be nearer the real one than the gap without."], "values": {"net_doping_per_cm3": [1e+18, 1e+19, 1e+20, 1e+21], "seebeck_coefficient_microvolt_per_K": {"300 K": [515, 325, 170, 54], "600 K": [648, 451, 262, 100], "900 K": [704, 509, 314, 135]}, "seebeck_coefficient_with_scattering_by_density_of_states_microvolt_per_K": {"300 K": [406, 218, 83, 18], "600 K": [539, 343, 166, 40], "900 K": [609, 416, 226, 67]}, "seebeck_coefficient_by_axis_microvolt_per_K": {"a": {"300 K": [527, 336, 179, 51], "600 K": [654, 456, 266, 95], "900 K": [704, 508, 312, 128]}, "c": {"300 K": [490, 300, 148, 62], "600 K": [632, 435, 252, 116], "900 K": [706, 512, 320, 154]}}, "conductivity_over_relaxation_time_1e18_per_ohm_m_s": {"300 K": [0.037, 0.37, 3.7, 33], "600 K": [0.035, 0.35, 3.5, 29], "900 K": [0.03, 0.3, 3.0, 25]}, "conductivity_over_relaxation_time_by_axis_1e18_per_ohm_m_s": {"a": {"300 K": [0.038, 0.38, 4.0, 39], "600 K": [0.039, 0.39, 3.9, 34], "900 K": [0.034, 0.34, 3.3, 28]}, "c": {"300 K": [0.036, 0.35, 3.1, 22], "600 K": [0.028, 0.28, 2.6, 21], "900 K": [0.023, 0.23, 2.3, 20]}}, "undoped_seebeck_coefficient_microvolt_per_K": {"600 K": 51, "900 K": 1}, "undoped_seebeck_coefficient_with_scattering_by_density_of_states_microvolt_per_K": {"600 K": -341, "900 K": -222}, "undoped_seebeck_coefficient_by_axis_microvolt_per_K": {"a": {"600 K": 163, "900 K": 90}, "c": {"600 K": -191, "900 K": -190}}, "undoped_conductivity_over_relaxation_time_1e18_per_ohm_m_s": {"600 K": 1.5e-05, "900 K": 0.0023}, "undoped_conductivity_over_relaxation_time_by_axis_1e18_per_ohm_m_s": {"a": {"600 K": 1.6e-05, "900 K": 0.0023}, "c": {"600 K": 1.4e-05, "900 K": 0.0022}}, "undoped_carriers_of_each_sign_per_cm3": {"600 K": 220000000000000.0, "900 K": 3.7e+16}, "fermi_level_below_the_valence_band_top_eV": {"300 K": [-0.08, -0.01, 0.07, 0.23], "600 K": [-0.23, -0.11, 0.02, 0.21], "900 K": [-0.42, -0.24, -0.05, 0.17]}, "conductivity_mass_in_electron_masses": {"300 K": [0.75, 0.76, 0.76, 0.85], "600 K": [0.8, 0.8, 0.81, 0.96], "900 K": [0.93, 0.93, 0.95, 1.1]}, "seebeck_mass_in_electron_masses": {"300 K": [1.2, 1.2, 1.6, 1.8], "600 K": [1.7, 1.7, 1.7, 1.8], "900 K": [1.7, 1.7, 1.8, 1.7]}, "highest_power_factor_over_relaxation_time_1e10_W_per_m_K2_s": {"300 K": 14, "600 K": 34, "900 K": 48}, "doping_at_that_power_factor_per_cm3": {"300 K": 3e+20, "600 K": 5e+20, "900 K": 6e+20}, "seebeck_coefficient_at_that_power_factor_microvolt_per_K": {"300 K": 110, "600 K": 150, "900 K": 168}, "gap_of_these_bands_eV": 1.31}, "structure": {"cell": {"a": 6.381, "c": 12.537}, "sites": [["Zr", "2a", 0, 0, 0], ["Zr", "4d", 0, 0.5, 0.25], ["Pt", "8i", 0.2355, 0.2355, 0.1307], ["Sb", "4c", 0, 0.5, 0], ["Sb", "4e", 0, 0, 0.2659]], "relaxed_in": "r²SCAN", "starting_structure": "a calculated one from the Open Quantum Materials Database"}, "ground_state": {"method": "r²SCAN", "program": "dft", "energy_above_hull_meV_per_atom": 0, "magnetic_order": "none"}, "notes_on_the_results": {"notes": ["The bands are r²SCAN's, corrected by a fit to HSE06's own levels at 35 k-points. Near the edges the fit misses a point that is left out of it by about 7 meV, on average.", "The bands have a gap of 1.31 eV, against a gap of 1.08 eV in r²SCAN with spin–orbit coupling.", "Within 0.3 eV of their top, the valence bands have maxima at Γ (one valley), at Γ (one valley, 0.05 eV lower) and at the zone-boundary point k = (0.5, 0.5, 0) (2 valleys, 0.11 eV lower). Here k is in the reciprocal axes of the conventional cell. Valleys with a barrier of under 15 meV between them count as one. Where two bands cross, the interpolation can make the crossing look like a valley.", "The sums count the calculated bands' states within 1.2 eV of the band edges, with BoltzTraP2's limit on the Fermi function's argument (fd._FD_XMAX) set to 60. For the second set, our script finds the mean squared velocity at each energy in bins of 0.005 meV, on up to eight randomly shifted k-meshes.", "BoltzTraP2 interpolated the bands from 169 k-points that symmetry leaves distinct, and misses further points near the edges by about 2 meV. As a check, the sums were repeated with those further points in the interpolation, with other random shifts. That changes the given tables of Seebeck coefficients and conductivities by 4% or less, with a coefficient's size taken as at least 86 μV/K and at most 500.", "The undoped values hang on the gap, and the coefficient above all on the assumption that electrons and holes have the same relaxation time. At 600 and 900 K the two sets disagree even in its sign, so the bands alone don't settle it. At 600 and 900 K they hold only for a perfect crystal, since a real one's defects can outnumber so few carriers. At 300 K so few carriers cross the gap that they aren't given."]}, "run_times": {"this_property": ["r²SCAN+SOC single point with band energies, 5 runs (11 atoms, 36 k-points): from 32 s (bands at 20 k-points) to 1.7 min (bands at 65 k-points) on 16 vCPUs (Intel Xeon), summing to 4.8 min.", "r²SCAN+SOC single point with band energies (11 atoms, 36 k-points, bands at 5 k-points): 67 s on 4 vCPUs (Intel Xeon).", "Gaussian-process model of a hybrid's correction to the bands, 3 runs: 1 s each on 4 vCPUs (AMD EPYC), summing to 3 s.", "HSE06+SOC single point with band energies, 3 runs (11 atoms, 16 k-points, light settings): from 5.5 min (bands at 9 k-points) to 8.1 min (bands at 12 k-points) on 16 vCPUs (Intel Xeon), summing to 20 min.", "BoltzTraP2, band interpolation and Boltzmann transport, 2 runs (11 atoms, 22 bands): 22 s (209 irreducible k-points) and 27 s (169 irreducible k-points) on 4 vCPUs (Intel Xeon).", "BoltzTraP2, band interpolation and search for valleys (11 atoms, 22 bands, 169 irreducible k-points): 2 s on 4 vCPUs (AMD EPYC).", "Together these used 6.7 vCPU-hours."]}}